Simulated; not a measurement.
{"formula": "CaCu4Zn8", "space_group": "I4/mmm", "property": "electric field gradients and quadrupole couplings", "method": {"name": "r²SCAN", "program": "dft", "known_error": "In our tests on 74 crystals, 83 quadrupole couplings of various elements lay typically 10% from the measured ones, and within 25% four times in five, though small ones can be far off."}, "notes": ["The gradients are for atoms at rest. Vzz is the tensor's principal value of largest size. A coupling is the size of eQVzz/h, for the isotope's tabulated quadrupole moment Q (Stone, IAEA, INDC(NDS)-0833, 2021). A site's number counts its element's sites in the structure's order."], "caution": "Some of these results are doubtful; see the notes after them.", "structure": {"cell": {"a": 8.703, "c": 4.931}, "sites": [["Ca", "2a", 0, 0, 0], ["Cu", "8f", 0.25, 0.25, 0.25], ["Zn", "8i", 0.3499, 0, 0], ["Zn", "8j", 0.2776, 0.5, 0]], "relaxed_in": "r²SCAN", "starting_structure": "a calculated one from the Open Quantum Materials Database"}, "values": {"sites": {"Ca": {"Vzz_1e21_V_per_m2": 1.0, "asymmetry": 0.0, "isotope": "43Ca", "quadrupole_coupling_size_MHz": 0.982, "highest_NQR_line_MHz": 0.21}, "Cu": {"Vzz_1e21_V_per_m2": -2.37, "asymmetry": 0.14, "Vzz_axis": "towards a neighbouring Cu", "isotope": "63Cu", "quadrupole_coupling_size_MHz": 12.6, "highest_NQR_line_MHz": 6.33}, "Zn1": {"Vzz_1e21_V_per_m2": -2.4, "asymmetry": 0.46, "isotope": "67Zn", "quadrupole_coupling_size_MHz": 7.09, "highest_NQR_line_MHz": 2.05}, "Zn2": {"Vzz_1e21_V_per_m2": -4.49, "asymmetry": 0.65, "isotope": "67Zn", "quadrupole_coupling_size_MHz": 13.2, "highest_NQR_line_MHz": 3.71}}}, "ground_state": {"method": "r²SCAN", "program": "dft", "energy_above_hull_meV_per_atom": 12, "magnetic_order": "none"}, "notes_on_the_results": {"notes": ["Among the atoms of Cu, Vzz lies along 4 different directions.", "By Löwdin's projections, Cu's d orbitals hold 9.80 electrons, and dxy + dx²−y² − (dxz + dyz)/2 − dz² is +0.01, with z along the axis of Vzz. These counts move charge from anions to cations, so they compare only between sites with like neighbours, and to about 0.03 electron. A positive imbalance makes Vzz more positive, but uneven p orbitals, which aren't counted, often outweigh it.", "At Ca, Zn1 and Zn2, a coarser mesh of k-points may change the gradient by up to a quarter, or by 0.04 × 10²¹ V/m² where it is small."]}, "run_times": {"this_property": ["r²SCAN single point with electric field gradients (13 atoms, 1,215 k-points): 16 s on 16 vCPUs (AMD EPYC).", "r²SCAN single point with electric field gradients (13 atoms, 500 k-points): 31 s on 4 vCPUs (AMD EPYC).", "r²SCAN single point (13 atoms, 500 k-points): 45 s on 4 vCPUs (AMD EPYC).", "Together these used 9.3 vCPU-minutes."]}}